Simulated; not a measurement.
{"material": "amorphous SiO₂/largely crystalline HfO₂ with an oxide layer of 50% Lu and 50% Y", "family": "dipole layers between amorphous silica and largely crystalline hafnia", "design": {"dopant": "Lu", "codopant": "Y", "share": 50}, "added_cations_1e14_per_cm2": {"Lu": 3.63, "Y": 3.63}, "method": "Learned potentials made this structure. NEP89 quenched the two films, and PET-MAD relaxed them, and then, with every mass set to 25 u, melted the middle of the stack at 5000 K, held it at 3200 K for 4.5 ps, cooled it to 1400 K in 9 ps and then to 100 K, and relaxed it. r²SCAN at 500 eV (PAW, Γ point, dipole correction) then relaxed it for up to 12 steps, towards 0.12 eV/Å. Atoms tagged 0 stayed where the potentials put them, and those tagged 2 moved as one body. The undoped stacks' and crystalline oxides' values were calculated beforehand in the DFT code, with the same PAW files. A threshold shift is the vacuum step of a blank, which is the same stack with a layer of HfO₂, less this stack's.", "check_against_measurements": "This method missed its check: for six elements, differences between mean shifts were 0.32 V off, where 0.25 was allowed and predicting no change gives 0.44. That supports a large change's direction, and not its size. The other quantities are unchecked. No measured shift was compared for Lu. Measured with Y alone, in other stacks: −0.14 V for 0.1 nm of its oxide, and −0.22 V for 0.7 nm (Zheng et al., IEEE Transactions on Electron Devices, 2022).", "limits": "There is no silicon channel, gate metal or fixed charge, and the layer was put at the interface by hand. The potentials have no explicit long-range electrostatics. PET-MAD's energies favour large dipoles more than r²SCAN's do, so it probably exaggerates differences between layers. The slab's free faces can set its gap. The melt's height is fixed by an assumed volume for each oxide, which the added thickness mostly repeats.", "note": "This is one small glass. Its step scatters from glass to glass by 0.6 to 1.2 V, depending on the layer, so only the mean of many is a prediction. A state's shares are as the DFT code divides it among the atoms, and another division would give other shares.", "zero_of_the_shifts": "The blank only adds HfO₂ to HfO₂, which should shift nothing, yet its vacuum step lies 0.26 ± 0.05 V from that of the stack with no layer, for an unknown cause. So the zero of these shifts is unsure by about that much, and those from the blank were mostly more negative than the measured ones.", "threshold_shift_of_all_cells_V": {"mean": -0.373, "standard_error": 0.077, "cells": 128, "mean_from_the_stack_with_no_layer": -0.108}, "r2SCAN": {"vacuum_step_hafnia_less_silica_eV": -0.716, "slab_gap_eV": 4.466, "highest_filled_state_shares": {"O": 0.83, "Si": 0.0, "Hf": 0.04, "Lu": 0.13, "Y": 0.0}, "lowest_empty_state_shares": {"O": 0.43, "Si": 0.01, "Hf": 0.54, "Lu": 0.01, "Y": 0.01}, "threshold_shift_V": -0.911, "largest_force_left_eV_per_angstrom": 0.103, "dopants": {"Lu": {"effective_coordination_number": 5.3, "oxygen_bond_angstrom": 2.183, "share_of_its_oxygens_on_Si": 0.48, "share_of_its_oxygens_on_Hf": 0.61}, "Y": {"effective_coordination_number": 4.71, "oxygen_bond_angstrom": 2.23, "share_of_its_oxygens_on_Si": 0.79, "share_of_its_oxygens_on_Hf": 0.26}}, "Si_O_Si_bridges": 39, "oxygens_on_one_Si": 18, "O_O_bonds": 0}, "structure_from_the_learned_potentials": {"cell_angstrom": [10.5, 10.5, 29.0], "elements": "O O O Si O Si Si Si O O O O O O Si O Si Si O O O O O O Si O Si O O Si Si Si O Si O O O Si Si O O O O O O O O Si O O O Si O Si O O O O O O Si O Si O Si O Si O Si O Si O O O O O O O Hf O O O O O O Hf Hf Hf O Hf O Hf O O Hf O O O O O O O O O O Hf O O Hf O O O O Hf O Hf Hf O O O O Hf O Hf O O Hf O O O Hf Hf O O Hf Hf Hf Hf O Hf Hf O O Hf Lu Lu O O Lu O Y O Y Y O O O O Y Lu O O O O", "tags": "10100011111111100111100011000101010111110011101110101110000000100111000011211211212212221111122212121121122211221111222221211221111121222221222111111111111111111111", "positions_angstrom": [[6.906, 6.856, 11.464], [4.009, 0.845, 5.746], [1.714, 4.92, 11.92], [4.506, 9.771, 5.861], [3.148, 3.468, 6.213], [2.521, 4.906, 6.809], [4.142, 5.125, 9.559], [8.853, 3.009, 9.257], [4.55, 10.434, 15.712], [1.966, 7.541, 12.116], [7.532, 6.426, 14.145], [8.899, 5.781, 19.45], [3.36, 6.245, 10.431], [7.453, 3.238, 10.063], [7.813, 0.624, 12.944], [4.399, 2.02, 8.106], [7.486, 9.611, 6.052], [4.047, 2.133, 9.701], [1.304, 10.463, 11.912], [2.731, 1.324, 10.222], [4.194, 7.755, 16.146], [7.993, 0.663, 5.911], [10.472, 0.589, 6.295], [8.596, 8.468, 5.638], [3.505, 9.167, 15.694], [8.282, 6.723, 9.333], [9.773, 7.464, 6.194], [3.448, 8.718, 5.149], [9.188, 4.302, 8.323], [2.717, 0.748, 11.803], [3.411, 1.947, 6.808], [7.011, 3.365, 11.662], [0.634, 7.739, 5.304], [7.974, 6.195, 12.53], [2.069, 1.305, 7.466], [9.122, 6.998, 16.504], [3.881, 6.334, 13.723], [1.849, 6.282, 11.033], [2.61, 7.334, 13.665], [6.534, 10.368, 12.263], [2.666, 6.396, 6.101], [0.243, 10.16, 8.691], [9.753, 8.631, 10.478], [3.819, 3.663, 10.175], [1.278, 6.917, 14.457], [9.349, 5.873, 6.121], [5.831, 9.688, 9.852], [8.278, 7.602, 15.222], [0.607, 6.495, 9.966], [8.902, 1.745, 8.189], [5.314, 1.568, 10.562], [9.834, 4.478, 6.834], [5.772, 5.254, 9.691], [5.414, 0.041, 11.148], [9.965, 2.655, 10.413], [1.863, 9.152, 6.99], [10.144, 7.732, 7.77], [6.03, 9.548, 5.279], [9.42, 3.087, 6.029], [0.948, 4.583, 6.983], [9.185, 1.55, 6.589], [3.348, 5.159, 8.167], [6.714, 6.6, 9.812], [7.209, 9.273, 7.615], [2.166, 7.961, 5.875], [7.803, 2.159, 12.385], [9.819, 7.448, 9.376], [8.028, 4.588, 12.198], [1.078, 0.036, 7.351], [4.611, 9.432, 7.458], [5.838, 8.989, 8.413], [5.655, 7.423, 8.801], [0.033, 9.357, 18.321], [1.951, 4.308, 16.117], [1.569, 4.251, 23.798], [2.778, 7.786, 19.555], [7.904, 8.016, 19.367], [4.008, 0.742, 23.848], [9.605, 0.739, 18.328], [8.582, 2.241, 19.263], [1.604, 2.504, 21.842], [0.423, 2.467, 18.25], [1.568, 0.751, 23.795], [6.821, 7.745, 23.799], [2.608, 9.506, 17.016], [5.446, 4.245, 22.325], [0.197, 4.247, 22.323], [8.114, 5.994, 23.423], [0.476, 4.216, 20.167], [9.35, 3.997, 18.595], [7.6, 0.646, 14.513], [1.958, 5.763, 19.587], [5.643, 4.433, 20.25], [4.011, 4.244, 23.849], [5.445, 0.743, 22.326], [9.258, 0.747, 23.851], [5.918, 6.432, 17.729], [1.606, 9.495, 21.841], [7.722, 10.45, 18.192], [9.261, 4.246, 23.848], [0.659, 6.113, 18.118], [0.347, 7.719, 20.235], [9.577, 2.498, 22.033], [0.284, 3.209, 14.15], [4.989, 2.303, 17.803], [8.112, 9.494, 23.424], [9.582, 9.499, 22.035], [4.329, 2.494, 22.035], [6.559, 9.509, 19.658], [3.359, 5.82, 18.017], [6.856, 5.996, 21.839], [9.58, 5.996, 22.029], [2.753, 0.615, 19.359], [0.601, 2.612, 16.014], [5.489, 7.696, 20.076], [3.623, 3.884, 17.135], [8.111, 2.496, 23.426], [4.33, 9.493, 22.033], [6.857, 9.49, 21.842], [6.82, 4.248, 23.795], [1.57, 7.744, 23.792], [3.801, 0.686, 17.622], [1.606, 5.992, 21.836], [9.619, 7.498, 18.592], [9.784, 4.084, 16.618], [4.331, 5.993, 22.032], [0.194, 0.749, 22.325], [9.885, 1.061, 16.422], [5.708, 0.723, 20.241], [7.358, 4.258, 18.355], [1.527, 9.402, 19.721], [1.658, 2.393, 19.792], [9.262, 7.744, 23.845], [0.327, 0.661, 20.19], [0.197, 7.745, 22.32], [5.449, 7.743, 22.326], [2.861, 5.993, 23.421], [2.86, 2.495, 23.424], [4.01, 7.743, 23.849], [6.847, 5.913, 19.503], [2.862, 9.492, 23.423], [6.854, 2.494, 21.842], [6.817, 0.744, 23.795], [4.36, 7.596, 18.244], [6.442, 2.625, 19.485], [0.484, 5.791, 16.018], [2.876, 3.831, 19.24], [3.975, 10.181, 11.79], [10.287, 0.413, 10.478], [9.155, 10.483, 12.321], [10.277, 3.984, 12.297], [9.182, 8.576, 14.4], [6.744, 10.293, 16.168], [10.399, 8.608, 12.674], [5.178, 9.546, 18.138], [9.548, 6.481, 12.45], [5.6, 3.766, 12.279], [2.942, 1.998, 12.796], [3.702, 3.979, 13.204], [5.514, 6.292, 15.405], [2.586, 2.013, 16.739], [4.662, 4.351, 15.482], [6.88, 8.196, 15.756], [2.923, 8.866, 14.211]]}, "structure_after_r2SCAN": {"cell_angstrom": [10.5, 10.5, 29.0], "elements": "O O O Si O Si Si Si O O O O O O Si O Si Si O O O O O O Si O Si O O Si Si Si O Si O O O Si Si O O O O O O O O Si O O O Si O Si O O O O O O Si O Si O Si O Si O Si O Si O O O O O O O Hf O O O O O O Hf Hf Hf O Hf O Hf O O Hf O O O O O O O O O O Hf O O Hf O O O O Hf O Hf Hf O O O O Hf O Hf O O Hf O O O Hf Hf O O Hf Hf Hf Hf O Hf Hf O O Hf Lu Lu O O Lu O Y O Y Y O O O O Y Lu O O O O", "tags": "10100011111111100111100011000101010111110011101110101110000000100111000011211211212212221111122212121121122211221111222221211221111121222221222111111111111111111111", "positions_angstrom": [[6.788, 6.83, 11.344], [4.009, 0.845, 5.746], [1.654, 4.834, 11.714], [4.506, 9.771, 5.861], [3.148, 3.468, 6.213], [2.521, 4.906, 6.809], [4.111, 5.099, 9.559], [8.764, 3.01, 9.222], [3.877, 10.2, 15.565], [1.721, 7.461, 11.991], [7.23, 6.18, 13.913], [8.355, 5.404, 19.06], [3.323, 6.253, 10.384], [7.296, 3.099, 9.914], [7.572, 0.537, 12.932], [4.399, 2.02, 8.106], [7.486, 9.611, 6.052], [3.969, 2.105, 9.684], [1.075, 10.437, 11.76], [2.634, 1.297, 10.119], [3.688, 7.497, 15.857], [7.993, 0.663, 5.911], [10.472, 0.589, 6.295], [8.596, 8.468, 5.638], [2.903, 8.903, 15.624], [8.239, 6.633, 9.247], [9.773, 7.464, 6.194], [3.448, 8.718, 5.149], [9.188, 4.302, 8.323], [2.513, 0.665, 11.662], [3.411, 1.947, 6.808], [6.842, 3.256, 11.522], [0.634, 7.739, 5.304], [7.8, 6.061, 12.361], [2.069, 1.305, 7.466], [8.674, 6.626, 16.148], [3.638, 6.269, 13.487], [1.774, 6.232, 10.896], [2.262, 7.102, 13.541], [6.269, 10.234, 12.327], [2.666, 6.396, 6.101], [0.243, 10.16, 8.691], [9.615, 8.57, 10.423], [3.739, 3.638, 10.163], [1.007, 6.388, 14.207], [9.349, 5.873, 6.121], [5.809, 9.707, 9.837], [7.869, 7.385, 14.955], [0.522, 6.417, 9.854], [8.902, 1.745, 8.189], [5.175, 1.515, 10.615], [9.834, 4.478, 6.834], [5.736, 5.196, 9.596], [5.235, -0.043, 11.14], [9.826, 2.646, 10.402], [1.863, 9.152, 6.99], [10.144, 7.732, 7.77], [6.03, 9.548, 5.279], [9.42, 3.087, 6.029], [0.948, 4.583, 6.983], [9.185, 1.55, 6.589], [3.348, 5.159, 8.167], [6.676, 6.539, 9.724], [7.209, 9.273, 7.615], [2.166, 7.961, 5.875], [7.544, 2.029, 12.277], [9.746, 7.391, 9.331], [7.904, 4.486, 11.932], [1.078, 0.036, 7.351], [4.611, 9.432, 7.458], [5.838, 8.989, 8.413], [5.655, 7.423, 8.801], [-0.506, 8.943, 17.888], [1.492, 3.92, 16.034], [0.97, 3.865, 23.354], [2.25, 7.374, 19.299], [7.364, 7.624, 18.892], [3.409, 0.356, 23.404], [9.142, 0.338, 17.854], [8.088, 1.852, 18.814], [1.005, 2.118, 21.397], [-0.117, 2.109, 17.843], [0.969, 0.365, 23.35], [6.222, 7.36, 23.354], [2.17, 9.066, 17.097], [4.846, 3.859, 21.88], [-0.402, 3.862, 21.878], [7.515, 5.608, 22.978], [-0.096, 3.82, 19.751], [8.829, 3.624, 18.182], [7.317, 0.598, 14.494], [1.391, 5.392, 19.216], [5.088, 4.05, 19.806], [3.412, 3.858, 23.404], [4.846, 0.357, 21.882], [8.659, 0.361, 23.406], [5.368, 6.098, 17.36], [1.007, 9.11, 21.396], [7.234, 10.111, 17.764], [8.662, 3.86, 23.404], [0.116, 5.673, 17.709], [-0.186, 7.332, 19.804], [8.978, 2.113, 21.588], [-0.001, 3.282, 13.994], [4.625, 1.979, 17.438], [7.513, 9.108, 22.98], [8.983, 9.113, 21.59], [3.73, 2.108, 21.591], [6.102, 9.125, 19.247], [2.864, 5.474, 17.732], [6.256, 5.611, 21.395], [8.981, 5.61, 21.585], [2.254, 0.259, 19.218], [0.254, 2.226, 15.745], [4.97, 7.348, 19.689], [3.214, 3.563, 16.897], [7.512, 2.11, 22.981], [3.731, 9.107, 21.588], [6.258, 9.104, 21.397], [6.221, 3.862, 23.351], [0.971, 7.359, 23.348], [3.48, 0.373, 17.638], [1.007, 5.607, 21.392], [9.113, 7.084, 18.185], [9.232, 3.583, 16.23], [3.732, 5.608, 21.588], [-0.405, 0.364, 21.881], [9.748, 0.537, 15.987], [5.062, 0.348, 19.713], [6.831, 3.903, 17.939], [1.021, 9.015, 19.246], [1.128, 2.025, 19.368], [8.663, 7.358, 23.401], [-0.244, 0.262, 19.717], [-0.402, 7.359, 21.876], [4.85, 7.357, 21.881], [2.262, 5.607, 22.976], [2.261, 2.11, 22.979], [3.411, 7.357, 23.405], [6.317, 5.539, 19.095], [2.263, 9.106, 22.978], [6.255, 2.108, 21.398], [6.218, 0.359, 23.351], [3.781, 7.258, 17.955], [6.007, 2.258, 19.116], [-0.07, 5.253, 15.572], [2.365, 3.485, 18.961], [3.754, 10.066, 11.66], [9.984, 0.356, 10.406], [8.914, 10.394, 12.307], [10.174, 4.057, 12.123], [8.794, 8.391, 14.2], [6.124, 10.06, 15.837], [10.194, 8.567, 12.634], [4.759, 9.15, 17.749], [9.372, 6.38, 12.333], [5.482, 3.766, 12.171], [2.733, 1.878, 12.696], [3.507, 3.869, 12.981], [5.124, 6.065, 15.17], [2.162, 1.631, 16.723], [4.18, 4.125, 15.2], [6.451, 7.97, 15.447], [2.17, 8.649, 14.189]]}, "run_times": ["melt and quench of 2 cells with the learned potential PET-MAD, 64 runs (164 atoms): 2,047 to 5,212 s each on 4 vCPUs (AMD EPYC, Intel Xeon).", "r²SCAN relaxation, 128 runs (164 atoms): 135 to 1,045 s each on 16 vCPUs (AMD EPYC, Intel Xeon).", "HSE06 single point, 4 runs (164 atoms): 810 to 1,024 s each on 16 vCPUs (Intel Xeon)."]}